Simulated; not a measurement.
{"formula": "CaBi4", "space_group": "C2/c", "property": "Bader charges", "method": {"name": "r²SCAN+rVV10, with Bader's analysis of the density", "program": "our DFT code", "known_error": "In our tests on over 100 crystals, our DFT code's and VASP's mean charges of an element differed by 0.01 e in the median, and by about 0.3 e at most, in perchlorates, where our DFT code's match a calculation with all the electrons."}, "notes": ["Sites are numbered by element in the order of the structure's list, and are given only where an element's atoms differ by 0.05 e or more.", "A Bader charge is not an oxidation state: in a salt it's usually smaller, and in an alloy it also counts how the atoms share the space.", "Our own script averages the atoms' charges, and gives any maximum of the density on a bond between two like atoms of a non-metal or metalloid to those atoms.", "Electrons between the atoms, as in an electride, count as an atom's unless the density has a maximum there.", "The values leave out spin–orbit coupling."], "structure": {"cell": {"a": 11.608, "b": 6.822, "c": 8.316, "beta": 104.63}, "sites": [["Ca", "4e", 0, 0.1264, 0.25], ["Bi", "8f", 0.0784, 0.3435, 0.9317], ["Bi", "8f", 0.2349, 0.1226, 0.6452]], "relaxed_in": "r²SCAN+rVV10", "starting_structure": "a calculated one from the Alexandria database"}, "values": {"mean_charges_e": {"Ca": 1.38, "Bi": -0.35}, "charges_of_unlike_sites_e": {"Bi1": -0.31, "Bi2": -0.38}, "mean_basin_volumes_Å3": {"Ca": 16.0, "Bi": 35.8}}, "ground_state": {"method": "r²SCAN+rVV10", "program": "our DFT code", "energy_above_hull_meV_per_atom": 78, "magnetic_order": "none"}, "notes_on_the_results": {"notes": ["The remaining notes are on the crystal's structure and ground state.", "The crystal's relaxation began in space group P-1 with 10 atoms in the primitive cell, and ended within 0.03 Å of the higher symmetry of space group C2/c."]}, "run_times": {"this_property": ["Our DFT code, r²SCAN+rVV10 single point with Bader charges (10 atoms, 288 k-points): 29 s on 16 vCPUs (AMD EPYC)."]}}